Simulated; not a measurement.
{"formula": "PbB5O7F3", "space_group": "Cmc2_1", "property": "effective masses", "method": {"name": "r²SCAN without spin–orbit coupling or phonons, as the bare bands' conductivity masses, averaged over each edge's carriers at 300 K", "program": "The DFT code and BoltzTraP2 26.3.1"}, "notes": ["A carrier's mass is the harmonic mean over directions.", "The distance to the next band is the least at one k-point, among the states within 0.1 eV of the edge.", "Spin–orbit coupling on its heavy atoms can change the masses markedly.", "Coordinates of k are in the reciprocal axes of the conventional cell.", "The remaining notes are on the crystal's structure and ground state.", "The gap in r²SCAN is typically 20 to 30% too narrow, by our tests.", "With spin–orbit coupling a gap in r²SCAN is usually too narrow, so it needn't be nearer the real one than the gap without."], "caution": "Some of these results are doubtful; see the notes after them.", "structure": {"cell": {"a": 10.05, "b": 8.762, "c": 8.091}, "sites": [["Pb", "4a", 0, 0.232, 0], ["B", "4a", 0, 0.178, 0.3879], ["B", "8b", 0.1354, 0.3586, 0.5794], ["B", "8b", 0.2327, 0.2386, 0.3241], ["O", "4a", 0, 0.3136, 0.503], ["O", "8b", 0.1142, 0.1751, 0.2805], ["O", "8b", 0.1526, 0.2816, 0.7363], ["O", "8b", 0.2417, 0.3223, 0.4657], ["F", "4a", 0, 0.0471, 0.4931], ["F", "8b", 0.1327, 0.4819, 0.1036]], "relaxed_in": "r²SCAN", "starting_structure": "a measured one from the Crystallography Open Database"}, "values": {"electron_mass_mₑ": 3.3, "electron_masses_by_direction_mₑ": {"along b": 1.5, "along c": 4.5, "along a": 27}, "electron_density_of_states_mass_mₑ": 9.7, "effective_density_of_conduction_states_at_300_K_per_cm3": 7.6e+20, "conduction_bottom_at": "near k = (0, 0.42, 0.37)", "distance_to_the_next_conduction_band_eV": 0.0, "hole_mass_mₑ": 2.4, "hole_masses_by_direction_mₑ": {"along c": 1.4, "along b": 3.4, "along a": 4.2}, "hole_density_of_states_mass_mₑ": 3.6, "effective_density_of_valence_states_at_300_K_per_cm3": 1.7e+20, "valence_top_at": "near k = (0.8, 0, 0)", "distance_to_the_next_valence_band_eV": 0.07}, "ground_state": {"method": "r²SCAN", "program": "dft", "energy_above_hull_meV_per_atom": 0, "magnetic_order": "none"}, "notes_on_the_results": {"on_the_method": {"known_error": "We have no test on bands as narrow as its electrons', whose masses depend strongly on the functional, and whose real carriers often hop as small polarons."}}, "run_times": {"this_property": ["r²SCAN single point with band energies, 5 runs (32 atoms, 32 k-points): from 12 s (bands at 36 k-points) to 67 s (bands at 320 k-points) on 16 vCPUs (AMD EPYC), summing to 3.9 min.", "r²SCAN single point with band energies (32 atoms, 32 k-points, bands at 1 k-point): 20 s on 4 vCPUs (AMD EPYC).", "BoltzTraP2, band interpolation and Boltzmann transport (32 atoms, 5 bands, 466 irreducible k-points): 3 s on 4 vCPUs (Intel Xeon).", "Together these used 63 vCPU-minutes."]}}